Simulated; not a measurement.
{"formula": "Nb6C5O", "space_group": "C2/m", "property": "relaxed structure and formation energy", "method": {"name": "r²SCAN", "program": "dft", "known_error": "On alloys and other crystals with few anions or none in our tests, it missed measured formation enthalpies by 0.05 eV per atom and volumes by 1.5% on average. Its competing phases and elements may have used any of our builds. Put on one zero, their energies agreed within 0.13 meV per atom in nine of ten, but about one magnetic run in fifty ended in another state."}, "notes": ["A learned potential took the relaxation's first steps, and DFT finished it. No distortion of lower symmetry was looked for, except any that an order of spins or orbitals brings, so the crystal may be unstable against one.", "The hull is built from a list of measured and predicted phases of these elements, in the same method. Most of those were relaxed by a learned potential and then loosely by DFT, which in a few left the potential's cell as it was.", "In our tests the cohesive energies of 22 transition metals missed by 0.4 eV per atom on average, and a compound carries its elements' errors in proportion.", "The states at the Fermi level are averaged over about 0.1 eV.", "A label such as Nb1 counts that element's sites, in the structure's order.", "The formation energy is relative to bcc Nb, graphite and O₂ molecules.", "Our list of phases has no other structure of this formula, so none was compared."], "structure": {"cell": {"a": 5.504, "b": 9.553, "c": 5.491, "beta": 109.44}, "sites": [["Nb", "4i", 0.2383, 0, 0.7724], ["Nb", "8j", 0.2343, 0.178, 0.2419], ["C", "2a", 0, 0, 0], ["C", "4g", 0, 0.3371, 0], ["C", "4h", 0, 0.166, 0.5], ["O", "2d", 0, 0.5, 0.5]], "relaxed_in": "r²SCAN", "before_relaxation": {"source": "a calculated one from the Alexandria database", "space_group": "C2/m", "cell": {"a": 5.546, "b": 9.595, "c": 5.537, "beta": 109.42}, "sites": [["Nb", "4i", 0.2354, 0, 0.7717], ["Nb", "8j", 0.2348, 0.1785, 0.243], ["C", "2a", 0, 0, 0], ["C", "4g", 0, 0.3369, 0], ["C", "4h", 0, 0.1662, 0.5], ["O", "2d", 0, 0.5, 0.5]]}}, "values": {"formation_energy_eV_per_atom": -0.901, "energy_above_hull_meV_per_atom": 38, "cohesive_energy_eV_per_atom": 7.53, "band_gap_eV": 0.0, "states_at_fermi_level_per_eV_per_atom": 0.43, "unenhanced_sommerfeld_coefficient_mJ_per_K2_per_mol_of_atoms": 1.01, "density_g_per_cm3": 7.73, "volume_Å3_per_atom": 11.34, "magnetic_order": "none", "dimensions_of_bonding": 3, "is_polar": false, "nearest_neighbours_Å": {"Nb–C": 2.09, "Nb–O": 2.38}, "neighbours": {"Nb1": "5 C (1 at 2.09, 2 at 2.20 and 2 at 2.27 Å) and 1 O at 2.40 Å [NbC₅O octahedron, uneven bonds, angles 86 to 95°]", "Nb2": "5 C at 2.14 to 2.28 Å and 1 O at 2.38 Å [NbC₅O octahedron, angles 85 to 94°]", "C1": "6 Nb (2 at 2.09 and 4 at 2.28 Å)", "C2": "6 Nb (2 at 2.14, 2 at 2.20 and 2 at 2.28 Å)", "C3": "6 Nb (2 at 2.21, 2 at 2.23 and 2 at 2.27 Å)", "O": "6 Nb (4 at 2.38 and 2 at 2.40 Å)"}, "shortest_distances_of_other_pairs_Å": {"Nb–Nb": 3.02}, "lowest_mixture_of_other_formulas": [{"formula": "Nb6C5", "space_group": "P3_112", "share_of_atoms": 0.84, "formation_energy_eV_per_atom": -0.702, "structure_is_by_analogy": true}, {"formula": "NbO2", "space_group": "I4_1/a", "share_of_atoms": 0.125, "formation_energy_eV_per_atom": -2.793, "structure_is_from": "the Materials Project"}, {"formula": "C", "share_of_atoms": 0.035}], "energy_above_that_mixture_meV_per_atom": 38}, "notes_on_the_results": {"notes": ["Through its 5 C and 1 O, each Nb shares edges with 12 Nb, and corners with 6 Nb (Nb–C/O–Nb 173 to 180°).", "No lower state came from starting with parallel or opposed spins."]}, "run_times": {"relaxation_and_ground_state": ["The learned potential PET-MAD, first guess at the structure, which DFT may not use (12 atoms): 11 s on 4 vCPUs (Intel Xeon).", "r²SCAN single point, 4 runs (12 atoms): from 9 s (294 k-points, light settings) to 11 s (4×4×4 k-mesh, spin-polarised) on 4 vCPUs, summing to 39 s.", "r²SCAN single point, 9 runs: from 8 s (12 atoms, 9×9×9 k-mesh) to 18 s (24 atoms, 144 k-points, spin-polarised, light settings) on 16 vCPUs, summing to 1.7 min.", "r²SCAN relaxation, 2 runs (12 atoms): 12 s (288 k-points, 6 steps) and 62 s (9×9×9 k-mesh, 5 steps) on 16 vCPUs.", "r²SCAN single point with band energies (12 atoms, 288 k-points, bands at 476 k-points): 13 s on 16 vCPUs (AMD EPYC).", "Together these used 53 vCPU-minutes."]}}